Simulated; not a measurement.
{"defect": "a vacancy of O", "place": "8.9 Å from the electrode's outer plane at interface 1, in the amorphous Al₂O₃", "stack": "amorphous Al₂O₃ between Mo(110) electrodes", "series": ["A vacancy of O, in a stack of amorphous Al₂O₃ between Mo(110) electrodes, by its depth", "A vacancy of O in the middle of the oxide, for amorphous Al₂O₃ between electrodes, by the electrode"], "model": "The clean cell has 245 atoms and an area of 112 Å², with sides of 10.3 and 10.9 Å. It repeats the electrode and the oxide with no vacuum, so it's a shorted capacitor with two interfaces, whose outer planes of metal are 18.4 Å apart. The electrode is 5 atomic planes of bcc Mo(110). It has r²SCAN's lattice. The oxide has its exact formula, with no further oxygen for the electrode. So thin a glass lies partly in layers along the electrodes. The learned potential PET-MAD melted the oxide and cooled it over 19 ps to its bulk's density, with springs that kept the electrode whole and the layers from mixing. r²SCAN took the lowest of 3 such stacks, moved oxygen between its faces and its middle to let out a frozen charge, tried 56 local disturbances on it (none of the last round lowered it by over 0.06 eV), and relaxed its atoms and period. It is one model, and a real interface has many structures. A barrier comes from a straight line through the oxide's inner potentials, extended towards the metal, though in a glass they can bend. ", "method": "Plane-wave PAW DFT in our DFT code, with waves that fade out about a cutoff of 510 eV and end at 561, a shifted 2×2×1 k-mesh and 0.2 eV of Gaussian smearing, extrapolated to none. The meta-GGA r²SCAN and the screened hybrid HSE06 each relaxed all the atoms, and the meta-GGA LAK is a single point on r²SCAN's structures. Each functional's last run had a search for lower electronic states, and a free spin unless a note says otherwise. A hybrid gives the oxide the widest gap of these, and is the least suited to the metal. The learned potential PET-MAD relaxed 16 starts at this site. r²SCAN relaxed 4 of the resulting forms and the unrelaxed site, and then the lowest with its ions moved as for a higher and a lower charge. HSE06 began from r²SCAN's lowest, from any near rival of another charge, from the unrelaxed site, and with those moves if a level lay near the Fermi level. Before r²SCAN's lowest form was chosen, another learned potential relaxed 64 distortions of the best so far, and r²SCAN relaxed 1 of the new forms that it gave. The lattice is the clean stack's. Every formation energy includes r²SCAN's step to a 4×4×1 mesh, which is +0.00 eV. The oxide's band edges are its bulk's in the same functional, lined up by the potential at its inner atoms. A glass's lie in the tails of its bands. The cell is neutral, so any charge on the defect comes from the electrodes, whose Fermi level sets it. Every value is for this cell's 8.9 × 10¹³ defects per cm², with no correction to a lone defect. Inside the oxide that density favours smaller charges, lowers a positive defect's levels and raises a negative one's. No value has vibrations or temperature.", "known_errors": "Against 10 measured barriers for electrons, in stacks with stoichiometric interfaces, HSE06 was 1.34 eV off on average (42% of their size), mostly too low. That failed our check, as it did no better between like cases than predicting no change. Against 8 measured barriers for electrons, in stacks with oxidised interfaces, HSE06 was 0.80 eV off on average (25% of their size), mostly too low. That failed our check, as it did no better between like cases than predicting no change. A defect's shift of the barrier had the measured sign in 9 of 9 cases in HSE06, as a median over sites, though 7 of those medians were under 0.1 eV. No formation energy or size of a shift was checked. Where this model's barriers differ from a real gate's, a defect inside the oxide can take another charge there, and its energy differs by about its charge times that. In r²SCAN, doubling the cell's area (at one k-point) lowered the formation energies of charged defects inside the oxide by 0.07 to 0.21 eV in HfO₂ (four cases, averaging 3.5% of their mean size) and by 0.4 to 0.5 eV in SiO₂ (three, 23%). It moved two in amorphous Al₂O₃ by −0.1 and +0.7 eV, the second of which had rebuilt the small cell's glass, and two at an interface by up to 0.06 eV. A harder search, from other random starts, agreed within 0.02 eV in 22 of 23 sampled cases, and lowered one O vacancy in a glass by 1.4 eV (23%). Both used only PET-MAD. Further starts from another learned potential lowered 5 of 50 cases by over 0.1 eV, by a median of 0.4 eV (19%) and up to 4.8, and the method says whether this case had those. No search annealed, so a lower form can still be missed, above all in a glass.", "notes": ["In HSE06 and LAK the program warned that some Bader basins are unstable, as they can be in a metal, so those atoms' charges are less sure."], "conventions": "A formation energy exchanges atoms with O₂ molecules. Edges and peaks count from the Fermi level, and the near atoms' places from the defect, with z rising through the oxide from interface 1 to 2. The barrier runs from the Fermi level to the oxide's conduction edge, and HSE06's is for its own relaxed stack. The bands' shift fades towards a far electrode because the two are shorted. A peak is one in the density of Kohn–Sham states on the oxide's atoms near the defect, between −5 and +2.8 eV, and isn't a charge transition level. An orbital of both spins that lay wholly on those atoms would count as two states. The defect's charge state counts from the clean site, and is inferred from the count of electrons, the spin and the electrode's gain of Bader electrons, where those agree. Other charge states are given if they were found within 0.7 eV in r²SCAN, or 0.35 in HSE06. The electrode's gain is a tenth to four fifths of the charge, since the oxide's polarisation offsets part of it, and its outer layer can take part. The energy of moving this site's O atom elsewhere is the vacancy's formation energy plus that of the O in its new place, in a separate cell with r²SCAN's structure, so the two don't interact. A negative scavenging energy means that the electrode's interior would take it. An O that is added at the interface often takes another's site and pushes that one along it or into the oxide, so its energy depends on this model's structure.", "the_site_in_the_clean_stack_in_r²SCAN": [{"atom": "O193", "bonds_angstrom": ["Al 1.78", "Al 1.80", "Al 1.89"], "bader_charge": -1.73}], "formation_energy_eV": {"HSE06": 6.51, "LAK": 6.71, "r²SCAN": 6.76}, "inferred_charge_state": {"HSE06": "0", "LAK": "0", "r²SCAN": "0"}, "scavenging_energies_eV": {"between the electrode's inner atoms": {"HSE06": 6.1, "LAK": 6.04, "r²SCAN": 6.01}}, "moving_its_O_to_the_nearer_interface_eV": {"HSE06": 2.35, "LAK": 2.32, "r²SCAN": 2.25}, "electron_barrier_of_the_clean_interface_eV": {"HSE06": 1.84, "LAK": 1.63, "r²SCAN": 1.53}, "agreement_of_the_functionals": {"formation_energy": "the same sign in all, with a spread of 0.25 eV, or 4% of its mean size"}, "relaxed_structure": {"HSE06": {"bonds_angstrom": {"Al168": {"O112": 1.79, "O172": 1.8, "O95": 1.83, "Al200": 2.67}, "Al200": {"O94": 1.75, "O120": 1.76, "O93": 1.78, "Al168": 2.67}, "Al129": {"O93": 1.82, "O223": 1.82, "O83": 1.87, "O98": 1.97, "O233": 2.08}}, "distances_across_the_vacancy_angstrom": {"Al200–Al129": {"now": 2.77, "clean": 2.66}, "Al168–Al200": {"now": 2.67, "clean": 3.03}, "Al168–Al129": {"now": 3.56, "clean": 3.4}}, "new_bonds_between_host_atoms_angstrom": {"O99–Al159": 2.17, "Al168–Al200": 2.67}, "largest_move_of_a_host_atom_angstrom": {"within 5 Å": 0.25, "beyond": 0.18}, "near_atoms_angstrom": {"Al200": [0.62, -1.11, -0.91], "Al168": [0.85, -0.02, 1.52], "Al129": [-1.99, -0.23, -0.63], "O93": [-1.04, -1.63, -1.29], "O233": [-2.34, -0.56, 1.39], "O94": [1.4, -0.57, -2.38], "O112": [0.83, 1.65, 2.15], "O120": [1.13, -2.61, -0.13], "O172": [2.48, -0.76, 1.62], "O95": [0.13, -0.79, 3.02], "O89": [2.86, 1.53, 0.02], "O223": [-2.95, 1.3, -0.47], "O83": [-2.25, 0.18, -2.44], "O220": [0.84, 3.28, 0.03], "Al132": [-1.54, -1.27, 2.82], "Al186": [2.1, 2.62, 1.18], "O96": [-0.79, 2.63, -2.34], "O98": [-3.74, -1.14, -0.76]}}, "r²SCAN": {"bonds_angstrom": {"Al168": {"O112": 1.79, "O172": 1.8, "O95": 1.83, "Al200": 2.67}, "Al200": {"O94": 1.76, "O120": 1.76, "O93": 1.78, "Al168": 2.67}, "Al129": {"O93": 1.82, "O223": 1.84, "O83": 1.87, "O98": 1.99, "O233": 2.05}}, "distances_across_the_vacancy_angstrom": {"Al200–Al129": {"now": 2.76, "clean": 2.66}, "Al168–Al200": {"now": 2.67, "clean": 3.02}, "Al168–Al129": {"now": 3.54, "clean": 3.4}}, "new_bonds_between_host_atoms_angstrom": {"Al168–Al200": 2.67}, "largest_move_of_a_host_atom_angstrom": {"within 5 Å": 0.26, "beyond": 0.13}}}, "other_minima_without_the_electronic_search": {"r²SCAN": [{"eV_higher": 0.24}]}, "electrons": {"HSE06": {"oxide_edges_nearest_the_defect_in_the_clean_stack_eV": {"valence": -3.64, "conduction": 1.79}, "those_edges_as_the_layer_of_defects_shifts_them_eV": {"valence": -3.66, "conduction": 1.78}, "peaks_that_it_adds_in_that_gap": [{"eV": -1.97, "state": "filled", "states_on_the_near_atoms": 1.8, "mostly_on": ["Al168", "Al200"]}], "bader_electrons_gained_by_the_electrode": -0.05, "bader_charges": {"Al168": 1.39, "Al200": 2.24, "Al129": 2.52}, "their_changes_from_the_clean_stack": {"Al168": -1.18, "Al200": -0.32, "Al129": -0.06}, "spin_on_the_near_atoms_muB": 0.0, "shift_of_the_oxide's_bands_eV_by_distance_from_that_interface": {"4 Å": -0.01, "6 Å": 0.0, "10 Å": -0.01, "12 Å": -0.01, "15 Å": 0.02}}, "LAK": {"oxide_edges_nearest_the_defect_in_the_clean_stack_eV": {"valence": -2.94, "conduction": 1.54}, "those_edges_as_the_layer_of_defects_shifts_them_eV": {"valence": -2.93, "conduction": 1.56}, "peaks_that_it_adds_in_that_gap": [{"eV": -1.81, "state": "filled", "states_on_the_near_atoms": 1.8, "mostly_on": ["Al168", "Al200"]}], "bader_electrons_gained_by_the_electrode": -0.05, "bader_charges": {"Al168": 1.33, "Al200": 2.29, "Al129": 2.54}, "their_changes_from_the_clean_stack": {"Al168": -1.26, "Al200": -0.28, "Al129": -0.06}, "spin_on_the_near_atoms_muB": 0.0, "shift_of_the_oxide's_bands_eV_by_distance_from_that_interface": {"4 Å": 0.0, "6 Å": 0.01, "10 Å": 0.02, "12 Å": 0.0, "15 Å": 0.02}}, "r²SCAN": {"oxide_edges_nearest_the_defect_in_the_clean_stack_eV": {"valence": -2.91, "conduction": 1.46}, "those_edges_as_the_layer_of_defects_shifts_them_eV": {"valence": -2.9, "conduction": 1.47}, "peaks_that_it_adds_in_that_gap": [{"eV": -1.7, "state": "filled", "states_on_the_near_atoms": 1.8, "mostly_on": ["Al168", "Al200"]}], "bader_electrons_gained_by_the_electrode": -0.04, "bader_charges": {"Al168": 1.39, "Al200": 2.26, "Al129": 2.52}, "their_changes_from_the_clean_stack": {"Al168": -1.19, "Al200": -0.31, "Al129": -0.07}, "spin_on_the_near_atoms_muB": 0.0, "shift_of_the_oxide's_bands_eV_by_distance_from_that_interface": {"4 Å": 0.0, "6 Å": 0.01, "10 Å": 0.02, "12 Å": 0.0, "15 Å": 0.02}}}, "in_a_second_code": {"about": "r²SCAN single points in VASP at 600 eV, on the same structures and 2×2×1 mesh, with and without spin, and with its own molecules' energies and our DFT code's step to the denser mesh.", "formation_energy_eV": 6.79}, "run_times": ["search of the defect's forms with the learned potential PET-MAD, 3 runs (244 to 246 atoms): 175 to 590 s each on 16 vCPUs (AMD EPYC).", "relaxation with r²SCAN in our DFT code, 21 runs (244 to 246 atoms): 64 to 902 s each on 16 vCPUs (AMD EPYC, Intel Xeon).", "single point with r²SCAN in our DFT code, 8 runs (244 to 246 atoms): 315 to 1,343 s each on 16 vCPUs (AMD EPYC).", "relaxations with a learned potential, and not DFT, 3 runs (244 to 246 atoms): 9 to 15 s each on one shared H100.", "single point with HSE06 in our DFT code, 5 runs (244 to 246 atoms): 130 to 169 s each on one H200.", "relaxation with HSE06 in our DFT code, 3 runs (244 to 245 atoms): 34 to 53 s each on one H200.", "single point with LAK in our DFT code, 4 runs (244 to 246 atoms): 856 to 1,866 s each on 16 vCPUs (AMD EPYC).", "survey of an interstitial's places with the learned potential PET-MAD, 2 runs (246 atoms): 113 to 163 s each on 16 vCPUs (AMD EPYC).", "single point with PBEsol in our DFT code, 3 runs (245 to 246 atoms): 399 to 832 s each on 16 vCPUs (AMD EPYC, Intel Xeon)."]}